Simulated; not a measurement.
{"formula": "AgZnInSe3", "space_group": "Cm", "property": "doping limits", "method": {"name": "r²SCAN+rVV10 supercells of the charged native defects, at one k-point, corrected for their size, and set against HSE06's band edges", "program": "VASP 6.6.1, with our DFT code for the band edges and the permittivity, and pydefect 0.10.1 for the correction", "known_error": "Where two crystals' limits differed by 0.75 eV or more, the one with the lower value had reached the higher measured carrier density in 26 of 26 p-type pairs, mostly against three oxides, and 36 of 47 n-type ones, and in wide gaps the limits can be too hopeful by 0.7 eV or more."}, "notes": ["The limits are from vacancies of Ag, Zn, In and Se; interstitial Ag, Zn, In and Se; the antisites Se on Ag, Se on Zn, Se on In, Ag on Se, Zn on Se, Zn on Ag, In on Se, In on Ag, In on Zn, Ag on Zn, Ag on In and Zn on In. Net charges are in brackets, with any spin. With its electrons paired, each is taken at its usual charges, or, if it has none, at growing charges of both signs, up to one that is too great for it, and beyond 4 only as far as its ions' full charges lead. Unpaired electrons are tried where one of those states has a level for them. A listed state needn't be the defect's stable one anywhere in the gap, and at a high charge may include carriers that the host traps beside it. The supercell has 48 atoms, and its images lie 10.2 Å apart. There, at one mean-value k-point, away from Γ, VASP relaxed 135 defect structures with PBEsol, and then, with r²SCAN+rVV10, each defect's best at each charge that it held. A relaxation stops, often at its first step in the second functional, once it is predicted to gain under 4 meV more in the first or 8 meV in the second, and that gain is counted. One that runs out of steps may have up to 50 meV left. The size correction (after Kumagai and Oba) uses a static permittivity of 9.7 to 10.5 by axis, from our DFT code's perturbation theory with r²SCAN. That functional gives this crystal a direct gap of only 0.42 eV, so the permittivity is a rough one, from a coarse k-mesh that avoids the points of high symmetry.", "A limit is the Fermi level at which the first of these native defects costs nothing, and says nothing of whether a dopant dissolves or is shallow.", "The remaining notes are on the crystal's structure and ground state.", "r²SCAN+rVV10 puts Cu's and Ag's filled d levels too high, so such a compound's gap is typically 0.6 to 1.1 eV too narrow, and can close."], "values": {"host_band_gap_eV": 0.95, "p_type_limit_above_valence_band_eV": 0.1, "n_type_limit_below_conduction_band_eV": 0.01, "growth_for_these_limits": "the best for each doping"}, "structure": {"cell": {"a": 13.861, "b": 4.132, "c": 5.985, "beta": 115.6}, "sites": [["Ag", "2a", 0, 0, 0], ["Zn", "2a", 0.3405, 0, 0.3465], ["In", "2a", 0.6696, 0, 0.6629], ["Se", "2a", 0.1792, 0, 0.9424], ["Se", "2a", 0.496, 0, 0.2661], ["Se", "2a", 0.8344, 0, 0.5642]], "relaxed_in": "r²SCAN+rVV10", "starting_structure": "a calculated one, made by putting other elements into a structure from the Materials Project or the Crystallography Open Database and relaxing it with the learned potential PET-OMat"}, "ground_state": {"method": "r²SCAN+rVV10", "program": "our DFT code", "energy_above_hull_meV_per_atom": 18, "magnetic_order": "none"}, "notes_on_the_results": {"notes": ["Aligned by the mean electrostatic potential, HSE06's valence-band top lies 0.36 eV below r²SCAN+rVV10's, and its conduction-band bottom 0.24 eV above r²SCAN+rVV10's, whose gap is 0.35 eV with the supercell's settings. The chemical potentials are bounded by the crystal's competing phases, calculated in our DFT code with r²SCAN+rVV10 at 0 K. Any lower form of its own formula is ignored. These energies put the crystal 18 meV per atom above its competing phases of other formulas, which is within the functional's error, so it is taken as level with them, which narrows the chemical potentials' range or fixes them.", "p-type limit: 0.10 eV, counted from the valence-band top into the gap. With the Fermi level there, In on Zn (+) costs nothing. By HSE06's edges that is too near the edge to tell whether p-type doping is hindered. This is with chemical potentials, counted from the elements at 0 K, of −0.16 eV for Ag, −1.61 eV for Zn, −1.73 eV for In and −0.05 eV for Se, in equilibrium with solid ZnSe from the Materials Project, solid AgInSe₂ from the Materials Project, solid AgSe₂ (structure by analogy) and solid Ag₂Se from the Materials Project. The limit depends on how stable solid AgSe₂ really is, for which only a predicted structure was used.", "In that growth, with the Fermi level at the valence-band top, the formation energies, in the order in which the donors would pin it, are −0.10 eV for In on Zn (+), 0.02 eV for Zn on Ag (+), 0.35 eV for In on Ag (2+), 0.71 eV for interstitial Ag (+), 1.69 eV for interstitial Zn (2+), 2.83 eV for interstitial In (3+), 1.96 eV for Se on Zn (2+), 1.99 eV for the Se vacancy (2+), 3.17 eV for Ag on Se (3+), 1.08 eV for Se on Ag (+), 3.84 eV for In on Se (3+), 5.25 eV for Zn on Se (4+), 1.40 eV for In on Ag (+, spin 1/2), 3.02 eV for interstitial In (2+, spin 1/2), 1.52 eV for Se on Zn (+, spin 1/2), 1.55 eV for Se on In (+), 3.30 eV for Ag on Se (2+, spin 1/2), 3.90 eV for Zn on Se (2+), 4.51 eV for In on Se (2+, spin 1/2), 2.31 eV for Ag on Se (+), 2.56 eV for interstitial In (+), 2.84 eV for interstitial Zn (+, spin 1/2), 2.91 eV for the Se vacancy (+, spin 1/2), 3.57 eV for In on Se (+) and 3.99 eV for Zn on Se (+, spin 1/2). Where a defect costs more at a greater charge, by these energies it never takes that charge with the Fermi level in the gap. In on Zn (+) has 4 Se at 2.54 to 2.62 Å, where Zn had 4 Se at 2.40 to 2.48 Å.", "n-type limit: 0.01 eV, counted from the conduction-band bottom into the gap. With the Fermi level there, Zn on In (−) costs nothing. By HSE06's edges that is too near the edge to tell whether n-type doping is hindered. This is with chemical potentials, counted from the elements at 0 K, of 0.00 eV for Ag, −1.17 eV for Zn, −1.02 eV for In and −0.49 eV for Se, in equilibrium with elemental Ag, solid ZnSe from the Materials Project, solid AgInSe₂ from the Materials Project and solid ZnIn₂Se₄ from the Materials Project.", "In that growth, with the Fermi level at the conduction-band bottom, the formation energies, in the order in which the acceptors would pin it, are −0.01 eV for Zn on In (−), 0.05 eV for Ag on Zn (−), 0.06 eV for the Ag vacancy (−), 0.38 eV for the Zn vacancy (2−), 0.67 eV for Ag on In (2−), 1.74 eV for the In vacancy (3−), 0.81 eV for the Zn vacancy (−, spin 1/2), 1.64 eV for the In vacancy (2−, spin 1/2), 0.90 eV for Ag on In (−, spin 1/2), 2.16 eV for the Se vacancy (2−), 4.29 eV for Ag on Se (3−), 5.76 eV for Ag on Se (4−, spin 1/2), 5.83 eV for Zn on Se (4−), 4.48 eV for In on Se (3−), 1.65 eV for In on Zn (−), 5.06 eV for Zn on Se (3−, spin 1/2), 1.72 eV for the Se vacancy (−, spin 1/2), 3.50 eV for interstitial Se (2−), 4.40 eV for Zn on Se (2−), 4.99 eV for In on Se (2−, spin 1/2), 2.51 eV for Ag on Se (−), 3.35 eV for interstitial Se (−, spin 1/2), 3.61 eV for In on Se (−) and 4.02 eV for Zn on Se (−, spin 1/2). Where a defect costs more at a greater charge, by these energies it never takes that charge with the Fermi level in the gap. For a lower form of In on Se (2−, spin 1/2) there is only a rough estimate from PBEsol, by which it would pin the Fermi level later. Zn on In (−) has 4 Se at 2.40 to 2.50 Å, where In had 4 Se at 2.55 to 2.63 Å.", "Se on Ag (3+), Se on Ag (2+), Se on Zn (4+), Se on Zn (3+), Se on In (3+), Se on In (2+), Zn on Se (3+), In on Se (5+) and In on Se (4+) are left out, since each doesn't hold that charge here, and takes electrons from the valence band or from distant atoms. Ag on Se (2−) is left out, since it doesn't hold that charge here, and gives electrons to the conduction band or to distant atoms. Whether a defect holds a charge was tested only in PBEsol or r²SCAN, so a state that is left out might be held with the Fermi level between r²SCAN's band edge and HSE06's. Both limits lie beyond r²SCAN's own band edges, so such a state could pin the Fermi level sooner. A hole or an electron in a wide orbital that is made of a band's own states is taken to move with that band's edge from r²SCAN to HSE06. The formation energies above include that change, which is 0.24 eV for In on Se (2−, spin 1/2)."]}, "run_times": {"this_property": ["Our DFT code, r²SCAN single point, 2 runs (6 atoms): 14 s (64 k-points) and 22 s (243 k-points) on 4 vCPUs (AMD EPYC).", "Our DFT code, r²SCAN single point with band energies (6 atoms, 144 k-points, bands at 283 k-points): 15 s on 16 vCPUs (AMD EPYC).", "Our DFT code, r²SCAN single point with band energies, 2 runs (6 atoms): 9 s (135 k-points, bands at 4 k-points) and 14 s (144 k-points, bands at 10 k-points) on 4 vCPUs (AMD EPYC).", "Our DFT code, HSE06 single point with band energies (6 atoms, 135 k-points, bands at 1 k-point): 85 s on 16 vCPUs (AMD EPYC).", "Our DFT code, HSE06 single point (6 atoms, 135 k-points): 72 s on 16 vCPUs (AMD EPYC).", "Our DFT code, r²SCAN DFPT permittivity and Born charges with their ground state (6 atoms, 48 k-points): 2.8 min on 4 vCPUs (AMD EPYC).", "Our DFT code, r²SCAN DFPT Γ-point phonons with their ground state (6 atoms, 48 k-points): 4.2 min on 16 vCPUs (AMD EPYC).", "pydefect, finite-size charge corrections, 185 runs: 2 to 4 s each on 4 vCPUs, summing to 7.6 min.", "Its runs, timed or not, include those on the perfect crystal, and any on an element, but not those behind its hull of competing phases."]}}